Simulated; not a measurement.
{"series": "AlHBr2* → AlBr2* + H*, on the clean faces of conductors", "what_changes": "the face", "about": "These values are gathered from the members' own records, and the series may have further members that aren't given here. A pair of members is compared in the methods that have both. The methods disagree on it if two put it in opposite orders, each by more than any stated margin, and it's otherwise too close to tell if one is within that margin. Signs are counted likewise. A percentage is null where the mean size is within the margin. Agreement between methods doesn't show that they're right.", "quantities": [{"quantity": "the reaction's energy, in eV", "methods_and_checks": ["Plane-wave PAW DFT. rev-vdW-DF2 made the structures and vibrations, from starts that learned potentials proposed, and r²SCAN+rVV10, optB88-vdW and RPBE are single points on those structures. optB88-vdW is close kin to rev-vdW-DF2, so their agreement shows little, and RPBE has no dispersion, so it binds large fragments too weakly. A star marks what is adsorbed. Each fragment is alone in its cell on a clean face, where a film that grows is crowded and rough. Energies are electronic, with no zero-point energy unless they say so. Against 9 binding energies of H, O and small molecules on Ru, Rh and Ir, derived from measurements, the mean absolute error was 0.33 eV (29% of the mean size) in rev-vdW-DF2, 0.49 (43%) in r²SCAN+rVV10, 0.33 (29%) in optB88-vdW and 0.29 (25%) in RPBE. In rev-vdW-DF2, all of them were too strong. RPBE's error is mostly that of NH₃ and two alkanes, which it binds too weakly or not at all. In rev-vdW-DF2, 7 differences between them of over 0.2 eV (0.61 on average) were 25% off, and 100% had the right sign. So rev-vdW-DF2 missed our pass mark (0.2 eV and 25%, with differences under 50% off and 85% right in sign). Trends between faces are barely tested. No measured case had a halogen, a precursor or a large ligand, or was on Mo or a compound. In all 26 whole reactions that were checked against tabulated enthalpies (of metal halides, carbonyls and RuO₄), all four methods put the way from the gaseous precursor to the film too far uphill, by a mean 1.6 to 1.9 eV a molecule (47% to 57% of the mean size). Their spread doesn't show this error, and how it's shared among the steps is unknown."], "members": [{"member": "Al₃Sc(111)", "rev-vdW-DF2": -0.25, "r²SCAN+rVV10": -0.36, "optB88-vdW": -0.23, "RPBE": -0.41}, {"member": "Al₃Ta(110)", "rev-vdW-DF2": 0.68, "r²SCAN+rVV10": 0.76, "optB88-vdW": 0.7, "RPBE": 0.65}, {"member": "Al₃Ti(110)", "rev-vdW-DF2": 0.01, "r²SCAN+rVV10": 0.04, "optB88-vdW": 0.05, "RPBE": 0.07}, {"member": "D0₂₃-ZrAl₃(110)", "rev-vdW-DF2": 0.14, "r²SCAN+rVV10": 0.2, "optB88-vdW": 0.17, "RPBE": 0.12}, {"member": "Mo(110)", "rev-vdW-DF2": -0.07, "r²SCAN+rVV10": -0.06, "optB88-vdW": -0.05, "RPBE": -0.09}, {"member": "W(110)", "note": "AlBr2* is 0.36 eV higher in rev-vdW-DF2 in the lowest pose found with no bond past the usual limit.", "rev-vdW-DF2": -0.41, "r²SCAN+rVV10": -0.53, "optB88-vdW": -0.33, "RPBE": -0.47}, {"member": "γ-TiAl(110)", "rev-vdW-DF2": -0.47, "r²SCAN+rVV10": -0.48, "optB88-vdW": -0.42, "RPBE": -0.39}], "agreement": {"margin": 0.05, "all methods but RPBE": {"on_each_member's_sign": {"agree": 5, "disagree": 0, "too_close_to_tell": 2}, "on_each_pair's_order": {"agree": 20, "disagree": 0, "too_close_to_tell": 1}}, "all methods": {"on_each_member's_sign": {"agree": 5, "disagree": 0, "too_close_to_tell": 2}, "on_each_pair's_order": {"agree": 18, "disagree": 1, "too_close_to_tell": 2}}, "r²SCAN+rVV10 against rev-vdW-DF2": {"on_each_member's_sign": {"agree": 6, "disagree": 0, "too_close_to_tell": 1}, "on_each_pair's_order": {"agree": 20, "disagree": 0, "too_close_to_tell": 1}, "mean_difference": -0.00857, "mean_absolute_difference_as_percent_of_the_mean_size": 20.7, "mean_absolute_difference_in_changes_between_members_as_percent_of_their_mean_size": 20.4}, "optB88-vdW against rev-vdW-DF2": {"on_each_member's_sign": {"agree": 5, "disagree": 0, "too_close_to_tell": 2}, "on_each_pair's_order": {"agree": 21, "disagree": 0}, "mean_difference": 0.0371, "mean_absolute_difference_as_percent_of_the_mean_size": 12.8, "mean_absolute_difference_in_changes_between_members_as_percent_of_their_mean_size": 5.4}, "RPBE against rev-vdW-DF2": {"on_each_member's_sign": {"agree": 6, "disagree": 0, "too_close_to_tell": 1}, "on_each_pair's_order": {"agree": 18, "disagree": 1, "too_close_to_tell": 2}, "mean_difference": -0.0214, "mean_absolute_difference_as_percent_of_the_mean_size": 21.2, "mean_absolute_difference_in_changes_between_members_as_percent_of_their_mean_size": 20.2}}}, {"quantity": "the barrier, as the rise from the reactants to the highest of them, the top and the products, in eV", "methods_and_checks": ["Plane-wave PAW DFT. rev-vdW-DF2 made the structures and vibrations, from starts that learned potentials proposed, and r²SCAN+rVV10, optB88-vdW and RPBE are single points on those structures. optB88-vdW is close kin to rev-vdW-DF2, so their agreement shows little, and RPBE has no dispersion, so it binds large fragments too weakly. A star marks what is adsorbed. Each fragment is alone in its cell on a clean face, where a film that grows is crowded and rough. Energies are electronic, with no zero-point energy unless they say so. Against 15 barriers of small molecules on Ru, Rh, Ir and NiAl, derived from measurements (three are those of functionals that match molecular beams, one of them RPBE), the mean absolute error was 0.41 eV (46% of the mean size) in rev-vdW-DF2, 0.50 (55%) in r²SCAN+rVV10, 0.35 (39%) in optB88-vdW and 0.16 (18%) in RPBE. On average rev-vdW-DF2 put the 7 from the gas 0.56 eV (77%) too low, the 5 splittings on the surface 0.29 eV (31%) too low and the 3 recombinations 0.28 eV (22%) too high. In rev-vdW-DF2, 29 differences between them of over 0.2 eV (0.87 on average) were 58% off, and 86% had the right sign. So rev-vdW-DF2 missed our pass mark (0.2 eV and 25%, with differences under 50% off and 85% right in sign). RPBE met it. Trends between faces are barely tested. No measured case had a halogen, a precursor or a large ligand, or was on Mo or a silicide. In all 26 whole reactions that were checked against tabulated enthalpies (of metal halides, carbonyls and RuO₄), all four methods put the way from the gaseous precursor to the film too far uphill, by a mean 1.6 to 1.9 eV a molecule (47% to 57% of the mean size). Their spread doesn't show this error, and how it's shared among the steps is unknown."], "members": [{"member": "Al₃Sc(111)", "rev-vdW-DF2": 0.17, "r²SCAN+rVV10": 0.07, "optB88-vdW": 0.18, "RPBE": 0.0}, {"member": "Al₃Ta(110)", "rev-vdW-DF2": 0.68, "r²SCAN+rVV10": 0.76, "optB88-vdW": 0.7, "RPBE": 0.65}, {"member": "Al₃Ti(110)", "rev-vdW-DF2": 0.4, "r²SCAN+rVV10": 0.44, "optB88-vdW": 0.41, "RPBE": 0.39}, {"member": "D0₂₃-ZrAl₃(110)", "rev-vdW-DF2": 0.31, "r²SCAN+rVV10": 0.38, "optB88-vdW": 0.32, "RPBE": 0.3}, {"member": "Mo(110)", "rev-vdW-DF2": 0.1, "r²SCAN+rVV10": 0.1, "optB88-vdW": 0.11, "RPBE": 0.08}, {"member": "W(110)", "note": "AlBr2* is 0.36 eV higher in rev-vdW-DF2 in the lowest pose found with no bond past the usual limit.", "rev-vdW-DF2": 0.21, "r²SCAN+rVV10": 0.19, "optB88-vdW": 0.23, "RPBE": 0.22}, {"member": "γ-TiAl(110)", "rev-vdW-DF2": 0.12, "r²SCAN+rVV10": 0.17, "optB88-vdW": 0.18, "RPBE": 0.22}], "agreement": {"margin": 0.05, "all methods but RPBE": {"on_each_member's_sign": {"agree": 7, "disagree": 0}, "on_each_pair's_order": {"agree": 16, "disagree": 0, "too_close_to_tell": 5}}, "all methods": {"on_each_member's_sign": {"agree": 6, "disagree": 0, "too_close_to_tell": 1}, "on_each_pair's_order": {"agree": 16, "disagree": 1, "too_close_to_tell": 4}}, "r²SCAN+rVV10 against rev-vdW-DF2": {"on_each_member's_sign": {"agree": 7, "disagree": 0}, "on_each_pair's_order": {"agree": 16, "disagree": 0, "too_close_to_tell": 5}, "mean_difference": 0.0171, "mean_absolute_difference_as_percent_of_the_mean_size": 18.1, "mean_absolute_difference_in_changes_between_members_as_percent_of_their_mean_size": 31.6}, "optB88-vdW against rev-vdW-DF2": {"on_each_member's_sign": {"agree": 7, "disagree": 0}, "on_each_pair's_order": {"agree": 17, "disagree": 0, "too_close_to_tell": 4}, "mean_difference": 0.02, "mean_absolute_difference_as_percent_of_the_mean_size": 7.0, "mean_absolute_difference_in_changes_between_members_as_percent_of_their_mean_size": 7.4}, "RPBE against rev-vdW-DF2": {"on_each_member's_sign": {"agree": 6, "disagree": 0, "too_close_to_tell": 1}, "on_each_pair's_order": {"agree": 16, "disagree": 1, "too_close_to_tell": 4}, "mean_difference": -0.0186, "mean_absolute_difference_as_percent_of_the_mean_size": 17.6, "mean_absolute_difference_in_changes_between_members_as_percent_of_their_mean_size": 36.9}}}]}